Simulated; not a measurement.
{"film": "amorphous In–Ga–Zn oxide (In:Ga:Zn = 3:1:1)", "defect": "one added H", "method": "Plane-wave PAW DFT in VASP 6.6.1, with the potentials In_d, Ga_d_GW, Zn, O and H, at 450 eV, in a periodic amorphous cell of about 72 metal atoms, made self-consistent at the one k-point (¼, ¼, ¼). Each run begins with a rough one in PBEsol, which in a charged cell gives a BRMIX warning, as it starts from neutral atoms. Every run is a single point at a structure that r²SCAN relaxed in our DFT code, in a cell that a learned potential had quenched. A defect's structure is a minimum from a search about one site. It needn't be the lowest there, nor its charge the stable one. The cell has one defect for about 100 O, and a uniform background cancels any charge. Its O are matched to the perfect film's by the least movement, which also names any vacant site, and a distance from the defect is from the nearest of that site and its H. r²SCAN and LAK are meta-GGAs, and HSE06 is a screened hybrid. A quadrupole coupling, as NMR sees it, is C_Q = eQV_zz/h, where V_zz is the largest principal value in size of the electric field gradient at the nucleus, with the atoms at rest and no spin. η is that tensor's asymmetry, from 0 to 1, and near 1 the sign of C_Q means little. Q is 2.85783 for ²H, −25.58 for ¹⁷O, 772 for ¹¹⁵In, 107 for ⁷¹Ga and 122 for ⁶⁷Zn, in mb (Pyykkö, Mol. Phys. 116, 1328, 2018), the last good to 8%. The cores are frozen, so their polarisation is left out. The atoms described are any H, any hydroxyl's O, the nearest metal to any H on metal and, where electrons are trapped, the nearby metal or pair of metals whose spheres gain most s electrons in r²SCAN. Beside an H, those must also match the metals that hold the electrons in our DFT code. If that leaves no O or no metal, the most changed one is added, which is that within 4 Å whose 1s level the defect moves most, up or down. In, Ga and Zn count as bonded to O within 2.65, 2.35 and 2.5 Å, and to H within 2.45, 2.2 and 2.25, and H to O within 1.3.", "film's_making": "The film is modelled by 8 cubic, periodic and stoichiometric cells of 168 atoms, with no surface and no hydrogen of their own. A learned potential cooled each from a melt, at 10 K/ps from 1,900 to 700 K, at no pressure. r²SCAN relaxed the cells to zero pressure, though a cube keeps a shear stress of about 1 GPa, and aged them: it put a vacancy (neutral, and +2) or a proton at each O, or a hydride beside each metal atom, relaxed, undid that and relaxed again, and kept any form that was over 0.04 eV lower with no O–O or metal–metal bond. A wider search can still find lower ones. A sputtered or ALD film isn't made so, and its structure may differ.", "known_errors": "Against PySCF's r²SCAN with all electrons in 11 small molecules, the gradients at In, Ga and Zn were on average 10 to 12% too small with the usual potentials, and 2 to 4% with semicore ones, which free the next s and p shells. With either they were about 4% too small at O, and 3% too large at H. In four cells of amorphous InGaZnO₄, semicore potentials raised In's by 10%, Ga's by 9% and Zn's by 4%. No value here is corrected for that. In five defects' cells with the usual potentials, a cutoff of 600 eV or four k-points moved an element's in r²SCAN by under 1% on average. No larger cell was tried, and no second code has repeated a film.", "lab_check": "Against seven measured couplings of Zn, Ga and O in crystalline oxides and hydroxides, r²SCAN's median miss was 20%, which misses our bar of 15%, LAK's 20% and HSE06's 18%. r²SCAN's were 20 to 26% too small at three Ga, 43% at the one Zn, and up to 17% too large at three O. With semicore potentials, which we tried afterwards, its median miss was 18%. We found none at In or H, or in a film.", "series": "Quadrupole couplings: added H atoms in amorphous In–Ga–Zn oxide (In:Ga:Zn = 3:1:1)", "cell": {"name": "cell 2, site 72", "atoms_with_no_defect": "In42 Ga14 Zn14 O98", "side_Å": 12.91, "film's_density_g/cm³": 6.27}, "charge": "−1", "hydrogen_is": "H on metal", "atoms_within_4_Å_of_the_defect_or_described_below,_by_their_numbers_in_this_cell,_xyz_in_Å": "H 168: 0.00 0.00 0.00; Zn 59: 0.14 0.91 -1.39; In 1: 1.17 -0.51 1.45; O 72: -0.92 -2.60 0.16; O 127: -0.16 -0.74 -2.66; O 124: 0.66 1.72 2.07; O 142: 2.77 -0.13 0.03; O 128: -1.08 -0.53 2.53; O 112: 0.30 2.83 -0.48; In 12: -2.50 -1.26 1.06; O 114: -2.48 1.78 -0.70; O 136: 1.93 1.52 -2.18; In 7: -1.37 -2.34 -1.93; O 119: 1.67 -2.58 1.28; O 151: -2.94 -1.19 -1.05; Ga 52: -0.41 3.17 1.20; O 71: -0.57 2.00 -3.02; Ga 46: 3.26 0.42 -1.67; Ga 54: -1.10 1.20 3.32; In 32: 1.28 -3.60 -0.52; Ga 51: -3.48 0.55 -1.57; O 152: 2.22 -0.54 3.26", "about_this_form": ["This form came from a search for H on metal, which usually isn't the lowest at this charge: in r²SCAN a hydroxyl beside a metal–metal bond is often lower."], "nuclei": [{"nucleus": "²H of atom 168", "is": "an H on metal", "neighbours_(and_how_many_O_each_metal_has)": "Zn at 1.67 Å (4 O), In at 1.94 Å (5 O); nearest O at 2.76 and 2.77 Å", "C_Q_MHz": {"r²SCAN": 0.063, "LAK": 0.064, "HSE06": 0.065}, "η": {"r²SCAN": 0.27, "LAK": 0.27, "HSE06": 0.27}}, {"nucleus": "¹⁷O of atom 72", "is": "the most changed O within 4 Å", "neighbours_(and_how_many_O_each_metal_has)": "In at 2.15 Å (5 O), In at 2.25 Å (6 O), In at 2.27 Å (6 O), In at 2.52 Å (6 O)", "from_the_defect_Å": 2.76, "in_the_perfect_film": "Zn at 1.97 Å (5 O), In at 2.14 Å (6 O), In at 2.26 Å (6 O)", "moved_from_there_Å": 2.14, "in_the_perfect_film_in_r²SCAN": {"C_Q_MHz": 3.47, "η": 0.43}, "C_Q_MHz": {"r²SCAN": 3.23, "LAK": 3.0, "HSE06": 3.47}, "η": {"r²SCAN": 0.3, "LAK": 0.32, "HSE06": 0.31}}, {"nucleus": "⁶⁷Zn of atom 59", "is": "the nearest metal to an H on metal", "neighbours": "O at 2.04, 2.08, 2.11 and 2.13 Å; H at 1.67 Å; nearest metal Zn at 2.92 Å", "from_the_defect_Å": 1.67, "in_the_perfect_film": "O at 1.97, 2.11, 2.11, 2.14 and 2.15 Å; nearest metal Zn at 2.94 Å", "moved_from_there_Å": 0.14, "in_the_perfect_film_in_r²SCAN": {"C_Q_MHz": 21.7, "η": 0.93}, "C_Q_MHz": {"r²SCAN": 18.8, "LAK": 19.5, "HSE06": 19.3}, "η": {"r²SCAN": 0.79, "LAK": 0.8, "HSE06": 0.82}}], "other_atoms_within_4_Å": {"columns": "the atom (and its neighbours), its distance from the defect in Å, C_Q in MHz in the perfect film in r²SCAN, the same here in r²SCAN, LAK and HSE06, and η here in r²SCAN", "rows": ["In 1 (5 O and 1 H, was 6 O) 1.94 -233 191 191 205 0.99", "O 127 (In2Zn2) 2.77 2.43 1.62 -1.54 1.78 0.99", "O 124 (In2Ga2) 2.77 2.92 3.27 3.09 3.41 0.69", "O 142 (In2Ga) 2.77 4.79 4.77 4.25 5.10 0.27", "O 128 (In3Ga) 2.80 3.25 2.64 2.52 2.76 0.44", "O 112 (In2GaZn) 2.89 2.94 3.10 2.94 3.20 0.74", "In 12 (6 O) 2.99 -149 -166 -163 -174 0.55", "O 114 (InGaZn) 3.13 -3.51 -3.20 -3.01 -3.38 0.77", "O 136 (In2GaZn) 3.28 -2.29 -2.20 -2.10 -2.31 0.58", "In 7 (5 O, was 4 O) 3.33 199 260 256 274 0.35", "O 119 (In3) 3.33 4.24 5.70 5.28 6.01 0.32", "O 151 (In3Ga) 3.34 2.14 2.17 2.08 2.21 0.33", "Ga 52 (5 O) 3.41 14.6 -13.8 -14.0 -14.2 0.91", "O 71 (In2Zn2) 3.66 -3.31 -3.06 -2.88 -3.22 0.78", "Ga 46 (4 O) 3.69 25.5 29.2 29.2 30.2 0.47", "Ga 54 (5 O) 3.70 13.2 13.5 13.8 13.9 0.79", "In 32 (6 O, was 5 O) 3.85 301 231 228 242 0.65", "Ga 51 (4 O) 3.86 24.6 20.0 20.1 20.9 0.52", "O 152 (In2Ga) 3.98 4.98 4.96 4.57 5.26 0.82"]}, "run_times": ["r²SCAN ground state, with core levels and field gradients, in VASP, 2 runs (168 to 169 atoms): 664 to 927 s each on 16 vCPUs (AMD EPYC).", "LAK ground state, with core levels and field gradients, in VASP (169 atoms): 774 s on 16 vCPUs (AMD EPYC).", "HSE06 ground state, with core levels and field gradients, in VASP (169 atoms): 3,426 s on 16 vCPUs (AMD EPYC)."]}